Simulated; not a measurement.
{"formula": "BaYPuO6", "space_group": "P-31c", "property": "magnetic ground state among collinear orders", "method": {"name": "r²SCAN", "program": "dft", "known_error": "On compounds of Ce, Yb and the actinides in our tests, it told rightly whether a magnet has a net moment or is an antiferromagnet in 29 of 41, and gave moments to 30 of 43 that have no magnetic order."}, "notes": ["The moments are spins alone, and a site's is that within a sphere whose radius is about 0.4 of its atom's shortest bond.", "The values with spin–orbit coupling rest on a further run, with no atom moved and the spins started along c. All the others leave it out. A small change in an actinide's spin doesn't show that the coupling matters little.", "A partly filled 5f shell has several states in r²SCAN, and a calculation can end in one that is up to 0.1 eV per atom above the lowest, with another gap and another ranking of the magnetic orders.", "The moments on plutonium are the spins alone, without the orbital moment, which opposes the spin and is usually as large or larger. The real moments on plutonium, and their order, may be quite different, or they may vanish.", "r²SCAN puts the filled 5f levels of plutonium too high and the empty ones too low, so the real gap may be much wider than r²SCAN's, as it was by 1.5 to 2 eV in our tests of three dioxides.", "With spin–orbit coupling a gap in r²SCAN is usually too narrow, so it needn't be nearer the real one than the gap without."], "caution": "Some of these results are doubtful; see the notes after them.", "values": {"magnetic_order": "ferromagnetic", "kind_of_order_is_decided_in_this_method": false, "net_moment_μB_per_formula_unit": 1.0, "magnetisation_T": 0.074, "site_moments_μB": {"Pu": 1.16, "O": -0.06}, "with_spin_orbit": {"sizes_of_spin_moments_μB": {"Pu": 1.06}, "net_spin_moment_μB_per_formula_unit": 0.96}, "without_it_on_the_same_k_points": {"sizes_of_spin_moments_μB": {"Pu": 1.16}, "net_spin_moment_μB_per_formula_unit": 1.0}}, "structure": {"cell": {"a": 5.799, "c": 10.884}, "sites": [["Ba", "2b", 0, 0, 0], ["Y", "2c", "1/3", "2/3", 0.25], ["Pu", "2d", "2/3", "1/3", 0.25], ["O", "12i", 0.0331, 0.3909, 0.6493]], "relaxed_in": "r²SCAN", "starting_structure": "a calculated one from the Alexandria database"}, "ground_state": {"method": "r²SCAN", "program": "dft", "energy_above_hull_meV_per_atom": 62}, "notes_on_the_results": {"notes": ["The lowest orders that were compared lie within 1 meV per magnetic atom of each other, so in this method the crystal would order only below about 10 K, if at all, unless other pairs of spins couple more strongly.", "The magnetic order is undecided, since the lowest states are too close to rank with confidence. One of them has opposed spins and no net moment, and the values are for another.", "This is the lowest state found from seven collinear starts. The gap depends on the order: in r²SCAN and on the same k-points, another state, with opposed spins and no net moment, has a gap that is 0.08 eV wider."]}}